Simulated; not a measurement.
{"material": "amorphous SiO₂/largely crystalline HfO₂ with an oxide layer of 75% Ga and 25% Nd", "family": "dipole layers between amorphous silica and largely crystalline hafnia", "design": {"dopant": "Ga", "codopant": "Nd", "share": 25}, "added_cations_1e14_per_cm2": {"Ga": 5.44, "Nd": 1.81}, "method": "Learned potentials made this structure. NEP89 quenched the two films, and PET-MAD relaxed them, and then, with every mass set to 25 u, melted the middle of the stack at 5000 K, held it at 3200 K for 4.5 ps, cooled it to 1400 K in 9 ps and then to 100 K, and relaxed it. r²SCAN in our DFT code at 500 eV (PAW, Γ point, dipole correction) then relaxed it for up to 12 steps, towards 0.12 eV/Å. Atoms tagged 0 stayed where the potentials put them, and those tagged 2 moved as one body. The undoped stacks' and crystalline oxides' values were calculated beforehand in our DFT code, with the same PAW files. A threshold shift is the vacuum step of a blank, which is the same stack with a layer of HfO₂, less this stack's. The learned potential is poor for open 4f shells, so it melted La in place of Nd, and only the DFT relaxation tells the two apart. There Nd is trivalent, with its 4f electrons held in the core, so their levels are left out of the gap.", "check_against_measurements": "This method missed its check: for six elements, differences between mean shifts were 0.32 V off, where 0.25 was allowed and predicting no change gives 0.44. That supports a large change's direction, and not its size. The other quantities are unchecked. No measured shift was compared for Ga. No measured shift was compared for Nd.", "limits": "There is no silicon channel, gate metal or fixed charge, and the layer was put at the interface by hand. The potentials have no explicit long-range electrostatics. PET-MAD's energies favour large dipoles more than r²SCAN's do, so it probably exaggerates differences between layers. The slab's free faces can set its gap. The melt's height is fixed by an assumed volume for each oxide, which the added thickness mostly repeats.", "note": "This is one small glass. Its step scatters from glass to glass by 0.6 to 1.2 V, depending on the layer, so only the mean of many is a prediction. A state's shares are as our DFT code divides it among the atoms, and another division would give other shares.", "caution": "Some of these results are doubtful; see the notes after them.", "zero_of_the_shifts": "The blank only adds HfO₂ to HfO₂, which should shift nothing, yet its vacuum step lies 0.26 ± 0.05 V from that of the stack with no layer, for an unknown cause. So the zero of these shifts is unsure by about that much, and those from the blank were mostly more negative than the measured ones. This layer's mean shift is negative from the blank and positive from the stack with no layer, so the calculation doesn't show which way it moves a threshold.", "threshold_shift_of_all_cells_V": {"mean": -0.177, "standard_error": 0.075, "cells": 128, "mean_from_the_stack_with_no_layer": 0.088}, "r2SCAN": {"vacuum_step_hafnia_less_silica_eV": -1.578, "slab_gap_eV": 4.262, "highest_filled_state_shares": {"Si": 0.0, "O": 0.95, "Hf": 0.02, "Nd": 0.01, "Ga": 0.01}, "lowest_empty_state_shares": {"Si": 0.0, "O": 0.43, "Hf": 0.48, "Nd": 0.07, "Ga": 0.02}, "threshold_shift_V": -0.023, "largest_force_left_eV_per_angstrom": 0.049, "dopants": {"Ga": {"effective_coordination_number": 4.07, "oxygen_bond_angstrom": 1.867, "share_of_its_oxygens_on_Si": 0.45, "share_of_its_oxygens_on_Hf": 0.5}, "Nd": {"effective_coordination_number": 5.54, "oxygen_bond_angstrom": 2.436, "share_of_its_oxygens_on_Si": 0.27, "share_of_its_oxygens_on_Hf": 0.73}}, "Si_O_Si_bridges": 41, "oxygens_on_one_Si": 14, "O_O_bonds": 0}, "structure_from_the_learned_potentials": {"cell_angstrom": [10.5, 10.5, 29.0], "elements": "Si Si Si Si O Si O O O O O O O O Si O Si O O O O Si Si O Si O Si Si O Si O Si O O Si O O Si Si O Si O O O Si O Si O O O O O O O O Si O O O Si O O O O O O Si O O O Si O O O O Hf Hf Hf O O Hf O Hf O Hf O O Hf O O Hf Hf O O Hf Hf O O Hf Hf O O O O Hf O O Hf O Hf O O Hf O O O O O O O Hf O O O O Hf Hf O O O O O Hf Hf O O O O O O O O Hf Hf Nd O Ga O O Ga O O O Ga O O Ga O O Nd Ga O Ga O", "tags": "10110101010010101001100110010000001010010001110011011111001011010101111012222222211112211112212111111122111221212121221211121121221112221212222211111111111111111111", "positions_angstrom": [[8.092, 5.563, 14.881], [0.029, 0.477, 6.386], [1.566, 3.668, 10.842], [1.518, 0.915, 10.026], [0.359, 4.674, 5.746], [7.007, 2.884, 11.083], [9.82, 3.483, 7.769], [6.654, 5.814, 14.064], [0.684, 6.24, 7.956], [7.388, 1.564, 11.902], [0.181, 1.954, 5.734], [3.672, 9.9, 8.038], [0.26, 7.186, 10.409], [10.15, 7.222, 5.758], [4.563, 3.759, 9.668], [7.643, 7.976, 5.835], [10.42, 5.979, 9.358], [6.54, 6.491, 7.634], [8.519, 3.264, 5.466], [2.844, 0.316, 10.685], [0.962, 9.026, 12.269], [5.299, 6.483, 8.645], [2.772, 0.63, 7.436], [1.766, 4.056, 12.391], [5.76, 8.334, 11.091], [7.267, 3.893, 7.688], [9.726, 9.904, 8.907], [10.274, 1.631, 15.883], [4.418, 3.445, 8.137], [9.18, 8.419, 6.262], [9.658, 9.838, 5.586], [4.358, 3.107, 6.567], [4.987, 6.878, 5.555], [2.139, 1.494, 8.664], [0.338, 4.644, 15.22], [1.559, 10.446, 6.594], [4.092, 5.06, 13.496], [0.732, 6.16, 6.326], [6.57, 6.749, 6.045], [5.758, 7.685, 9.597], [3.713, 6.039, 6.218], [9.44, 8.628, 7.881], [3.912, 6.239, 7.822], [3.08, 3.753, 10.286], [3.544, 9.624, 9.81], [2.18, 6.644, 12.253], [8.556, 4.02, 8.643], [9.779, 0.637, 7.83], [5.158, 7.218, 12.121], [2.383, 0.064, 17.95], [2.232, 6.563, 5.825], [8.194, 3.201, 9.987], [5.219, 5.26, 9.792], [6.99, 8.888, 11.978], [5.549, 2.692, 10.348], [1.499, 7.844, 11.317], [7.074, 5.351, 5.395], [8.817, 5.601, 8.966], [4.551, 3.562, 16.395], [9.993, 3.36, 6.157], [9.451, 4.815, 14.358], [0.914, 2.169, 10.826], [3.708, 4.437, 5.87], [0.62, 10.101, 9.71], [3.584, 1.677, 6.478], [0.509, 3.167, 15.934], [7.146, 3.866, 6.063], [0.558, 4.652, 10.072], [2.676, 8.282, 10.218], [8.563, 10.029, 9.974], [2.478, 5.314, 13.127], [5.812, 2.971, 5.833], [4.141, 2.727, 19.796], [0.669, 6.663, 23.552], [7.672, 6.663, 23.545], [4.172, 0.044, 22.075], [5.921, 2.709, 23.175], [7.671, 0.046, 22.076], [5.921, 4.179, 21.782], [9.423, 6.708, 21.59], [9.42, 2.708, 23.182], [5.989, 0.399, 14.645], [5.268, 5.168, 15.594], [7.552, 5.668, 19.928], [10.1, 7.534, 16.484], [5.922, 6.707, 21.589], [9.422, 4.18, 21.791], [4.214, 4.137, 18.406], [2.558, 5.341, 18.055], [4.218, 5.616, 19.968], [7.465, 9.643, 17.912], [7.672, 5.294, 22.072], [7.667, 3.856, 23.602], [0.639, 5.488, 19.794], [0.672, 5.296, 22.078], [7.691, 4.656, 18.16], [0.827, 2.767, 19.747], [6.264, 8.161, 17.497], [0.896, 4.124, 18.224], [2.491, 1.446, 19.453], [8.787, 1.946, 15.343], [7.514, 8.34, 19.672], [2.418, 1.46, 21.592], [2.42, 9.432, 21.791], [9.66, 1.669, 19.378], [0.614, 0.263, 19.906], [9.627, 8.899, 18.037], [0.669, 0.046, 22.078], [5.923, 1.456, 21.592], [5.808, 7.074, 19.257], [2.417, 6.711, 21.594], [6.353, 3.23, 18.681], [4.171, 5.295, 22.074], [0.232, 5.524, 16.581], [4.173, 6.661, 23.548], [0.34, 8.424, 15.003], [9.42, 9.431, 21.786], [4.172, 3.854, 23.6], [4.194, 0.263, 20.006], [5.922, 9.429, 21.785], [5.797, 1.479, 19.521], [7.793, 0.642, 19.651], [5.703, 5.589, 17.799], [0.671, 1.414, 23.553], [5.891, 0.496, 17.752], [9.271, 7.343, 19.627], [2.421, 2.708, 23.178], [1.637, 7.866, 17.476], [7.67, 9.105, 23.603], [0.668, 9.106, 23.603], [0.742, 8.091, 19.842], [4.28, 6.783, 15.828], [2.311, 6.801, 19.462], [2.42, 7.959, 23.179], [4.172, 9.103, 23.602], [0.671, 3.856, 23.605], [7.38, 4.689, 16.076], [7.671, 1.414, 23.552], [8.895, 6.391, 17.954], [4.17, 1.412, 23.547], [2.421, 4.181, 21.789], [9.42, 1.46, 21.596], [5.922, 7.957, 23.175], [9.42, 7.958, 23.176], [4.136, 0.981, 16.172], [4.92, 9.648, 10.659], [3.439, 8.062, 16.91], [2.525, 2.835, 17.902], [9.292, 3.498, 18.443], [7.816, 0.6, 14.67], [0.672, 0.695, 14.914], [1.67, 5.236, 14.539], [6.783, 4.178, 12.044], [0.974, 9.464, 18.494], [8.453, 7.055, 15.324], [4.057, 9.349, 15.793], [8.037, 10.378, 11.656], [8.916, 10.276, 13.327], [10.159, 1.148, 17.467], [6.113, 8.552, 14.843], [5.632, 5.496, 12.396], [7.941, 9.707, 15.993], [0.175, 9.74, 13.784], [3.954, 7.876, 18.754]]}, "structure_after_r2SCAN": {"cell_angstrom": [10.5, 10.5, 29.0], "elements": "Si Si Si Si O Si O O O O O O O O Si O Si O O O O Si Si O Si O Si Si O Si O Si O O Si O O Si Si O Si O O O Si O Si O O O O O O O O Si O O O Si O O O O O O Si O O O Si O O O O Hf Hf Hf O O Hf O Hf O Hf O O Hf O O Hf Hf O O Hf Hf O O Hf Hf O O O O Hf O O Hf O Hf O O Hf O O O O O O O Hf O O O O Hf Hf O O O O O Hf Hf O O O O O O O O Hf Hf Nd O Ga O O Ga O O O Ga O O Ga O O Nd Ga O Ga O", "tags": "10110101010010101001100110010000001010010001110011011111001011010101111012222222211112211112212111111122111221212121221211121121221112221212222211111111111111111111", "positions_angstrom": [[8.137, 5.68, 14.558], [0.029, 0.477, 6.386], [1.535, 3.65, 10.829], [1.516, 0.903, 10.022], [0.359, 4.674, 5.746], [7.007, 2.902, 11.061], [9.82, 3.483, 7.769], [6.686, 5.986, 13.795], [0.684, 6.24, 7.956], [7.37, 1.586, 11.894], [0.181, 1.954, 5.734], [3.672, 9.9, 8.038], [0.249, 7.209, 10.356], [10.15, 7.222, 5.758], [4.535, 3.745, 9.67], [7.643, 7.976, 5.835], [10.415, 5.974, 9.346], [6.54, 6.491, 7.634], [8.519, 3.264, 5.466], [2.846, 0.298, 10.665], [1.082, 9.041, 12.142], [5.299, 6.483, 8.645], [2.772, 0.63, 7.436], [1.739, 4.037, 12.377], [5.75, 8.386, 11.046], [7.267, 3.893, 7.688], [9.726, 9.904, 8.907], [10.306, 1.736, 15.569], [4.418, 3.445, 8.137], [9.18, 8.419, 6.262], [9.658, 9.838, 5.586], [4.358, 3.107, 6.567], [4.987, 6.878, 5.555], [2.139, 1.494, 8.664], [0.356, 4.745, 14.941], [1.559, 10.446, 6.594], [4.129, 5.039, 13.274], [0.732, 6.16, 6.326], [6.57, 6.749, 6.045], [5.804, 7.674, 9.585], [3.713, 6.039, 6.218], [9.44, 8.628, 7.881], [3.912, 6.239, 7.822], [3.053, 3.729, 10.276], [3.551, 9.633, 9.756], [2.231, 6.604, 12.045], [8.556, 4.02, 8.643], [9.779, 0.637, 7.83], [5.096, 7.295, 12.051], [2.401, 0.121, 17.61], [2.232, 6.563, 5.825], [8.201, 3.176, 9.968], [5.181, 5.267, 9.827], [6.947, 8.946, 11.977], [5.541, 2.697, 10.343], [1.54, 7.841, 11.196], [7.074, 5.351, 5.395], [8.817, 5.601, 8.966], [4.617, 3.606, 16.058], [9.993, 3.36, 6.157], [9.509, 4.942, 14.023], [0.898, 2.148, 10.821], [3.708, 4.437, 5.87], [0.605, 10.101, 9.714], [3.584, 1.677, 6.478], [0.544, 3.261, 15.623], [7.146, 3.866, 6.063], [0.541, 4.644, 10.06], [2.71, 8.269, 10.091], [8.509, 10.022, 9.907], [2.519, 5.331, 12.985], [5.812, 2.971, 5.833], [4.165, 2.799, 19.448], [0.688, 6.747, 23.202], [7.692, 6.747, 23.195], [4.191, 0.128, 21.725], [5.94, 2.792, 22.825], [7.691, 0.13, 21.726], [5.94, 4.263, 21.432], [9.443, 6.792, 21.24], [9.44, 2.792, 22.832], [6.005, 0.505, 14.372], [5.33, 5.242, 15.305], [7.566, 5.744, 19.595], [10.118, 7.61, 16.205], [5.942, 6.791, 21.24], [9.441, 4.263, 21.441], [4.24, 4.203, 18.064], [2.583, 5.401, 17.71], [4.247, 5.692, 19.615], [7.474, 9.735, 17.594], [7.691, 5.378, 21.722], [7.687, 3.94, 23.252], [0.679, 5.556, 19.456], [0.691, 5.38, 21.728], [7.732, 4.736, 17.831], [0.865, 2.829, 19.407], [6.287, 8.247, 17.15], [0.935, 4.182, 17.894], [2.52, 1.507, 19.091], [8.818, 2.055, 15.038], [7.506, 8.436, 19.352], [2.437, 1.543, 21.243], [2.44, 9.516, 21.441], [9.683, 1.752, 19.047], [0.635, 0.338, 19.567], [9.634, 9.002, 17.725], [0.689, 0.13, 21.728], [5.942, 1.54, 21.242], [5.824, 7.148, 18.903], [2.437, 6.794, 21.244], [6.381, 3.32, 18.354], [4.191, 5.379, 21.724], [0.181, 5.583, 16.317], [4.192, 6.745, 23.198], [0.428, 8.526, 14.788], [9.44, 9.514, 21.436], [4.191, 3.938, 23.251], [4.224, 0.341, 19.656], [5.941, 9.512, 21.436], [5.824, 1.573, 19.182], [7.814, 0.72, 19.317], [5.744, 5.662, 17.447], [0.69, 1.498, 23.203], [5.909, 0.595, 17.414], [9.266, 7.457, 19.308], [2.44, 2.792, 22.828], [1.662, 7.911, 17.173], [7.689, 9.189, 23.253], [0.687, 9.19, 23.253], [0.756, 8.167, 19.512], [4.35, 6.87, 15.505], [2.322, 6.874, 19.108], [2.439, 8.042, 22.829], [4.191, 9.187, 23.252], [0.691, 3.94, 23.255], [7.457, 4.772, 15.746], [7.691, 1.497, 23.202], [8.872, 6.507, 17.646], [4.19, 1.496, 23.197], [2.441, 4.265, 21.439], [9.44, 1.543, 21.246], [5.941, 8.041, 22.825], [9.44, 8.041, 22.826], [4.265, 1.069, 15.809], [4.95, 9.693, 10.552], [3.442, 8.147, 16.553], [2.567, 2.896, 17.551], [9.312, 3.575, 18.15], [7.83, 0.704, 14.394], [0.725, 0.817, 14.614], [1.733, 5.392, 14.398], [6.81, 4.225, 11.972], [0.993, 9.539, 18.161], [8.506, 7.165, 15.013], [4.055, 9.416, 15.43], [8.016, 10.407, 11.568], [8.996, 10.338, 13.13], [10.193, 1.24, 17.143], [6.114, 8.612, 14.609], [5.626, 5.562, 12.166], [7.945, 9.802, 15.69], [0.244, 9.825, 13.576], [3.977, 7.942, 18.399]]}, "notes_on_the_results": {"known_limit": "Where our DFT code holds a lanthanide's 4f shell in the core, it uses pslibrary's PAW files with an added f projector. That projector was set by agreement with VASP, so a repeat in VASP isn't wholly independent. "}, "run_times": ["melt and quench of 2 cells with the learned potential PET-MAD, 64 runs (164 atoms): 2,640 to 5,559 s each on 4 vCPUs (AMD EPYC, Intel Xeon).", "r²SCAN relaxation in our DFT code, 128 runs (164 atoms): 117 to 1,167 s each on 16 vCPUs (AMD EPYC, Intel Xeon).", "HSE06 single point in our DFT code, 4 runs (164 atoms): 481 to 775 s each on 16 vCPUs (AMD EPYC, Intel Xeon)."]}